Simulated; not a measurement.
{"formula": "Y2Si2O7", "space_group": "C2/m", "property": "point defect", "of": {"defect": "O vacancy", "site": ["O", "2c", 0, 0, 0.5]}, "method": {"name": "DD-RSH-CAM supercell at one k-point, with the atoms held where r²SCAN left them after a search in PBEsol, and corrected for its size", "program": "VASP 6.6.1, with our DFT code for the band gap and the permittivities, and pydefect 0.10.1 for the correction", "known_error": "Seven anion vacancies' levels were 0.2 eV from measured ones on average."}, "notes": ["Charges from +2 to 0 were calculated, in a supercell of 66 atoms whose images lie 9.5 Å apart. There, at one mean-value k-point, away from Γ, VASP relaxed nine defect structures with PBEsol, and then, with r²SCAN, the best at each charge that the defect held. A relaxation stops, often at its first step in the second functional, once it is predicted to gain under 4 meV more in the first or 8 meV in the second, and that gain is counted. One that runs out of steps may have up to 50 meV left. The size correction (after Kumagai and Oba) uses a static permittivity of 8.1 to 9.4 by axis. Of three sites it is on the one that is lowest at a charge of +2, by 1.70 and 2.65 eV in PBEsol. Its other charges were started only there, and on another site its levels may differ.", "VASP then ran DD-RSH-CAM on four of the defect's structures and on the perfect cell, with the atoms held. Those are the states that were stable in r²SCAN or might become so, and the hybrid hasn't tested any other charge. The valence-band top is the perfect cell's highest level, moved by r²SCAN's step from its k-point to the true top, and the gap of 8.6 eV is DD-RSH-CAM's by our DFT code. DD-RSH-CAM's share of exact exchange falls from 100% at short range to 33% at long range, which is the inverse of the crystal's electronic permittivity, and is half way between at 0.3 Å.", "In our tests on nine oxides of Zn, Cd or main-group metals, DD-RSH-CAM's gap was always wider than the measured one, by 0.7 eV on average. So this gap may be too wide, and levels may lie nearer one edge or both than is given.", "The remaining notes are on the crystal's structure and ground state.", "The gap in r²SCAN is typically 20 to 30% too narrow, by our tests."], "caution": "Some of these results are doubtful; see the notes after them.", "structure": {"cell": {"a": 6.884, "b": 8.992, "c": 4.732, "beta": 101.8}, "sites": [["Y", "4g", 0, 0.3065, 0], ["Si", "4i", 0.2179, 0, 0.4128], ["O", "2c", 0, 0, 0.5], ["O", "4i", 0.3798, 0, 0.7144], ["O", "8j", 0.2357, 0.1489, 0.2224]], "relaxed_in": "r²SCAN", "starting_structure": "a measured one from the Crystallography Open Database"}, "values": {"host_band_gap_eV": 8.63, "stable_charges": [2, 0], "further_charges_may_be_stable": true, "transition_levels": [{"charges": "+2/0", "above_valence_band_eV": 5.85, "below_conduction_band_eV": 2.79}]}, "ground_state": {"method": "r²SCAN", "program": "our DFT code", "energy_above_hull_meV_per_atom": 0, "magnetic_order": "none"}, "notes_on_the_results": {"notes": ["As the Fermi level rises through the gap, the defect's charge goes from +2 to 0. (+2/0) lies 5.85 eV above the valence-band top and 2.79 eV below the conduction-band bottom. It takes more than one electron at once (negative U), and there the charge +1 lies 1.68 eV higher. No negative state was found to be stable in the gap.", "Counting from the valence-band top, the study from r²SCAN's energies, in HSE06's gap of 6.6 eV, has (+2/0) at 4.11 eV. That puts (+2/0) 2.49 eV below HSE06's conduction-band bottom.", "At a charge of +2, its 2 nearest Si (at first 1.64 Å away) move about 0.9 Å outwards. At a charge of 0, its 2 nearest Si (at first 1.64 Å away) move about 0.3 Å inwards.", "At a charge of 0, DD-RSH-CAM leaves a force of 0.9 eV/Å, net of any in the perfect cell, on an atom, so that state might gain up to some tenths of an eV by relaxing.", "No run was made at a negative charge, since the search stops where PBEsol shows no level of the defect's own for more electrons, so such a state isn't ruled out."]}, "run_times": {"this_property": ["Our DFT code, r²SCAN DFPT permittivity and Born charges with their ground state (11 atoms, 75 k-points, 75-point k-mesh for the density and further k-points of its own for the field's response): 7 s on 16 vCPUs (AMD EPYC).", "Our DFT code, RPA@r²SCAN dielectric matrix at one q-point with its ground state (11 atoms, 3 k-points, 1,287 empty bands, 150 eV screening cutoff): 9 s on 16 vCPUs (AMD EPYC).", "Our DFT code, DD-RSH-CAM single point (11 atoms, 36 k-points): 20 s on 16 vCPUs (AMD EPYC).", "Our DFT code, DD-RSH-CAM's screened stand-in single point with band energies (11 atoms, 36 k-points, bands at 2 k-points): 28 s on 16 vCPUs (AMD EPYC).", "Our DFT code, r²SCAN single point (11 atoms, 75 k-points): 4 s on 4 vCPUs (AMD EPYC).", "Our DFT code, HSE06 single point with band energies (11 atoms, 36 k-points, bands at 2 k-points): 18 s on 16 vCPUs (AMD EPYC).", "Our DFT code, r²SCAN single point with band energies (11 atoms, 150 k-points, bands at 4 k-points): 4 s on 4 vCPUs (AMD EPYC).", "Our DFT code, r²SCAN DFPT Γ-point phonons, permittivity and Born charges with their ground state (11 atoms, 75 k-points, 75-point k-mesh for the density and further k-points of its own for the field's response): 20 s on 16 vCPUs (AMD EPYC).", "pydefect, finite-size charge corrections, 15 runs: 2 to 3 s each on 4 vCPUs, summing to 31 s.", "Its runs, timed or not, include those on the perfect crystal, and the semilocal search for the defect's structures."]}}